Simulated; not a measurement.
{"formula": "Hg2P2O7·2H2O", "space_group": "P-1", "property": "band gap under pressure", "method": {"name": "r²SCAN, from cells of slightly less and more volume with the shape and atoms relaxed, at 0 K", "program": "dft", "known_error": "In our tests of r²SCAN on nine mostly stiff crystals without moments, the gap's dE/d ln V was on average 1.0 eV from the measured one and its dE/dP 7 meV per GPa, though a soft crystal's error per GPa can be many times that."}, "notes": ["The slopes leave out spin–orbit coupling, which can change them.", "The remaining notes are on the crystal's structure and ground state.", "The gap in r²SCAN is typically 20 to 30% too narrow, by our tests."], "caution": "Some of these results are doubtful; see the notes after them.", "structure": {"cell": {"a": 6.949, "b": 7.444, "c": 7.968, "alpha": 84.65, "beta": 75.13, "gamma": 72.69}, "sites": [["Hg", "2i", 0.1938, 0.2275, 0.0246], ["Hg", "2i", 0.2571, 0.6398, 0.255], ["H", "2i", 0.1737, 0.279, 0.5143], ["H", "2i", 0.189, 0.1088, 0.6444], ["H", "2i", 0.2051, 0.0384, 0.3721], ["H", "2i", 0.4246, 0.9646, 0.2493], ["P", "2i", 0.2244, 0.5351, 0.6875], ["P", "2i", 0.3306, 0.7965, 0.86], ["O", "2i", 0.0072, 0.4321, 0.2269], ["O", "2i", 0.1171, 0.1725, 0.555], ["O", "2i", 0.1622, 0.7646, 0.018], ["O", "2i", 0.2718, 0.4866, 0.4975], ["O", "2i", 0.2746, 0.7331, 0.694], ["O", "2i", 0.2783, 0.9738, 0.2605], ["O", "2i", 0.3109, 0.0068, 0.8211], ["O", "2i", 0.3613, 0.3874, 0.7841], ["O", "2i", 0.4526, 0.315, 0.1316]], "relaxed_in": "r²SCAN", "starting_structure": "a measured one from the Crystallography Open Database"}, "values": {"gap_slope_with_pressure_meV_per_GPa": -18.3, "gap_slope_with_log_volume_eV": 0.71, "least_direct_gap_slope_with_log_volume_eV": 1.25, "hydrostatic_bulk_modulus_GPa": 38.7}, "ground_state": {"method": "r²SCAN", "program": "dft", "energy_above_hull_meV_per_atom": 5, "band_gap_eV": 2.58, "band_gap_with_spin_orbit_eV": 2.55, "magnetic_order": "none"}, "notes_on_the_results": {"notes": ["With 2% less and more volume (steps of 0.02 in ln V), and the shape and atoms relaxed, the pressure changes by +0.82 and −0.72 GPa, which is a bulk modulus of 38.7 GPa. Each 1% of volume changes a by 0.61%, b by 0.23% and c by 0.19%, and the angles too.", "The r²SCAN gap changes by −12 meV when squeezed and by +17 meV when stretched, so dE/d ln V is 0.71 eV and dE/dP is −18.3 meV per GPa.", "The least direct gap changes by −23 meV when squeezed and by +27 meV when stretched, so its dE/d ln V is 1.25 eV and its dE/dP is −32.2 meV per GPa.", "A slope of under 1 eV in the volume is within the method's error, so even its sign is unsure."]}, "run_times": {"this_property": ["r²SCAN relaxation in a fixed cell, 9 runs (34 atoms, 120 k-points): from 24 s (1 step) to 82 s (8 steps) on 16 vCPUs (AMD EPYC), summing to 8.9 min.", "r²SCAN single point with band energies, 3 runs (34 atoms, 36 k-points): from 15 s (bands at 49 k-points) to 34 s (bands at 77 k-points) on 16 vCPUs (AMD EPYC), summing to 69 s.", "Together these used 2.7 vCPU-hours."]}}